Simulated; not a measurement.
{"formula": "V2Ir9Cu", "space_group": "P4/mmm", "property": "plasma frequency and Fermi velocity", "method": {"name": "r²SCAN", "program": "The DFT code and BoltzTraP2 26.3.1", "known_error": "In our tests on 28 metals, its plasma frequencies missed the measured ones by 13% in the median and were mostly too high, most of all in the magnets Fe and FeSn, at 1.7 and 2.6 times the measured."}, "notes": ["BoltzTraP2 interpolated the bands from 5325 irreducible k-points. The sums over the Fermi surface are at 300 K, without spin–orbit coupling. The plasma frequency is Drude's, unscreened. All electrons are taken to have one mean free path λ, which isn't calculated. Correlations that make electrons heavier are left out."], "values": {"plasma_frequency_eV": 5.0, "rms_fermi_velocity_1e5_m_per_s": 4.49, "resistivity_times_mean_free_path_1e-16_ohm_m2": 9.73, "lowest_plasma_frequency_eV": 3.89, "highest_plasma_frequency_eV": 5.46, "resistivity_times_mean_free_path_along_best_axis_1e-16_ohm_m2": 8.0, "resistivity_times_mean_free_path_along_worst_axis_1e-16_ohm_m2": 17.2}, "structure": {"cell": {"a": 3.808, "c": 11.414}, "sites": [["V", "2g", 0, 0, 0.3265], ["Ir", "1c", 0.5, 0.5, 0], ["Ir", "2e", 0, 0.5, 0.5], ["Ir", "2h", 0.5, 0.5, 0.335], ["Ir", "4i", 0, 0.5, 0.1709], ["Cu", "1a", 0, 0, 0]], "relaxed_in": "r²SCAN", "starting_structure": "a calculated one from the Alexandria database"}, "ground_state": {"method": "r²SCAN", "program": "dft", "energy_above_hull_meV_per_atom": 46, "magnetic_order": "none"}, "notes_on_the_results": {"notes": ["The plasma frequency is 5.46 eV in the ab plane and 3.89 along c, with a root mean square of 5.00. On their own k-mesh, these sums have 0.65 states per eV and atom at the Fermi level.", "The resistivity times λ is 8.00 × 10⁻¹⁶ Ω m² in the ab plane and 17.2 along c, with a harmonic mean of 9.73."]}, "run_times": {"this_property": ["r²SCAN single point with band energies (12 atoms, 256 k-points, bands at 56 k-points): 22 s on 4 vCPUs (Intel Xeon).", "r²SCAN single point with band energies, 17 runs (12 atoms, 256 k-points): from 16 s (bands at 315 k-points) to 57 s (bands at 888 k-points) on 16 vCPUs (Intel Xeon), summing to 8.6 min.", "BoltzTraP2, band interpolation and Boltzmann transport, 5 runs (12 atoms, 15 bands): from 5 s (56 irreducible k-points) to 29 s (1,944 irreducible k-points) on 4 vCPUs (Intel Xeon), summing to 54 s.", "BoltzTraP2, band interpolation and Boltzmann transport (12 atoms, 15 bands, 5,325 irreducible k-points): 2.2 min on 32 vCPUs (AMD EPYC).", "Together these used 3.5 vCPU-hours."]}}